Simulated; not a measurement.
{"formula": "MgCu4P2", "space_group": "P4_2/mnm", "property": "band gap", "method": {"name": "HSE06, without phonons or spin–orbit coupling", "program": "dft", "known_error": "In our tests HSE06 closed several narrow gaps, of up to 0.3 eV, and an optical one of 0.75 eV. A zero can also be false where the real crystal has a lower symmetry."}, "structure": {"cell": {"a": 7.125, "c": 3.732}, "sites": [["Mg", "2a", 0, 0, 0], ["Cu", "8i", 0.1722, 0.5769, 0], ["P", "4f", 0.2736, 0.2736, 0]], "relaxed_in": "r²SCAN", "starting_structure": "a guess, made by putting other elements into another crystal's structure, and relaxing or resizing it with learned potentials"}, "values": {"band_gap_eV": 0.0}, "ground_state": {"method": "r²SCAN", "program": "dft", "energy_above_hull_meV_per_atom": 10, "band_gap_eV": 0.0, "magnetic_order": "none"}, "run_times": {"this_property": ["HSE06 single point with band energies (14 atoms, 108 k-points, bands at 3 k-points): 27 s on 16 vCPUs (AMD EPYC)."]}}